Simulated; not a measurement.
{"formula": "Ba2Ca(HPO4)2(H2PO4)2", "space_group": "P2_1/c", "property": "surface energy and band edges", "of": {"face": "(0 0 1)", "termination": "Ba (out of BaO), with O at 0.11 Å, H at 0.80 Å, O at 1.27 Å, P at 1.47 Å, O (out of BaO) at 1.76 Å and O at 2.07 Å beneath it as cut"}, "method": {"name": "r²SCAN on a slab", "program": "dft"}, "notes": ["The cut isn't flat, but goes round some atoms.", "The slab is bare and stoichiometric. A learned potential (PET-OMat) chose its cut and starting positions, from which r²SCAN relaxed it, with its middle held.", "The remaining notes are on the crystal's structure and ground state.", "The gap in r²SCAN is typically 20 to 30% too narrow, by our tests."], "caution": "Some of these results are doubtful; see the notes after them.", "values": {"surface_energy_J_per_m2": null, "ionisation_energy_eV": null, "electron_affinity_eV": null}, "structure": {"cell": {"a": 5.496, "b": 10.204, "c": 12.369, "beta": 100.5}, "sites": [["Ba", "4e", 0.1383, 0.1552, 0.3227], ["Ca", "2a", 0, 0, 0], ["H", "4e", 0.2964, 0.5344, 0.0645], ["H", "4e", 0.3847, 0.6737, 0.757], ["H", "4e", 0.4367, 0.1844, 0.063], ["P", "4e", 0.2361, 0.6943, 0.9457], ["P", "4e", 0.414, 0.0071, 0.7984], ["O", "4e", 0.0749, 0.7278, 0.5087], ["O", "4e", 0.1613, 0.6941, 0.822], ["O", "4e", 0.1812, 0.0078, 0.8476], ["O", "4e", 0.2425, 0.5458, 0.9818], ["O", "4e", 0.3614, 0.0562, 0.1279], ["O", "4e", 0.374, 0.5604, 0.1861], ["O", "4e", 0.4732, 0.1578, 0.782], ["O", "4e", 0.4828, 0.2378, 0.5209]], "relaxed_in": "r²SCAN", "starting_structure": "a measured one from the Crystallography Open Database", "slab": {"atoms": 116, "thickness_A": 24.3, "surface_cell": {"a": 5.5, "b": 10.2, "gamma": 90.0}}}, "ground_state": {"method": "r²SCAN", "program": "dft", "energy_above_hull_meV_per_atom": 0, "magnetic_order": "none"}, "notes_on_the_results": {"notes": ["More than 3.5 Å below the face, neighbouring atoms move 0.5 Å against each other as the slab relaxes, so it may no longer be a piece of this crystal. So its figures are unreliable, and none is given as a value.", "The cut breaks 14.3 Ba–O (2.76 to 2.94 Å) bonds per nm², besides 3.6 H–O (1.51 Å) contacts and 3.6 H···O (1.60 Å) hydrogen bonds, for the two new faces together."], "on_the_method": {"known_error": "None applies, since it gives no value."}}, "run_times": {"this_property": ["The learned potential PET-OMat, first guess at the structure, which DFT may not use (58 atoms): 15 s on 4 vCPUs (AMD EPYC).", "The learned potential PET-OMat, screening and relaxations of candidate slabs, 4 runs: from 7.0 min (at most 128 atoms, 1 face) to 25 min (at most 200 atoms, 7 faces) on 16 vCPUs, summing to 58 min.", "r²SCAN relaxation in a fixed cell, 8 runs (cell with vacuum): from 31 s (58 atoms, 6 k-points, 7 steps) to 88 s (174 atoms, 3 k-points, 10 steps) on 16 vCPUs (AMD EPYC), summing to 7.3 min.", "r²SCAN single point, 13 runs: from 17 s (58 atoms, 32 k-points) to 96 s (174 atoms, 8 k-points, cell with vacuum) on 16 vCPUs, summing to 8.4 min.", "r²SCAN single point (58 atoms, 3 k-points, cell with vacuum): 34 s on 4 vCPUs (Intel Xeon).", "r²SCAN single point with band energies, 5 runs: from 8 s (58 atoms, 12 k-points, bands at 1 k-point) to 4.2 min (174 atoms, 8 k-points, bands at 22 k-points, cell with vacuum) on 16 vCPUs (AMD EPYC), summing to 12 min.", "r²SCAN single point with band energies (58 atoms, 8 k-points, bands at 1 k-point): 36 s on 4 vCPUs (Intel Xeon).", "HSE06 single point with band energies (58 atoms, 8 k-points, bands at 1 k-point): 28 s on 32 vCPUs (Intel Xeon).", "HSE06 single point, 3 runs (3 k-points, cell with vacuum): from 47 s (58 atoms) to 2.1 min (116 atoms) on 16 vCPUs (AMD EPYC), summing to 5.0 min.", "Together these used 25 vCPU-hours.", "These runs were for 4 cuts of its faces together."]}}